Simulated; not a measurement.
{"formula": "CsScVI6", "space_group": "P312", "property": "band gap", "method": {"name": "HSE06, without phonons or spin–orbit coupling, but for the values that name the coupling", "program": "dft", "known_error": "In our tests on 44 magnetic insulators of 3d metals, HSE06 missed the measured gap, mostly an edge of absorption, by 0.7 eV on average, and was usually too wide."}, "notes": ["The least direct gap is taken within one spin.", "Excitations within a partly filled d shell can absorb light far below this gap.", "That is with the moments along c, and is only an estimate, since a magnet's band edges may be other states in the two methods.", "The remaining notes are on the crystal's structure and ground state.", "r²SCAN+U+rVV10 can choose the wrong magnetic order, or give one to a crystal that really has none."], "caution": "The crystal's structure or ground state is in some doubt; see the notes after the results.", "values": {"band_gap_eV": 2.99, "gap_type": "indirect", "valence_top_at": "K", "conduction_bottom_at": "Γ", "least_direct_gap_eV": 3.06, "least_direct_gap_at": "M", "band_gap_with_spin_orbit_eV": 2.96, "sizes_of_the_largest_moments_within_atomic_spheres_μB": {"V": 2.69}}, "structure": {"cell": {"a": 7.33, "c": 8.716}, "sites": [["Cs", "1a", 0, 0, 0], ["Sc", "1d", "1/3", "2/3", 0.5], ["V", "1f", "2/3", "1/3", 0.5], ["I", "6l", 0.3605, 0.0022, 0.6891]], "relaxed_in": "r²SCAN+U+rVV10 (U = 1 eV on V)", "starting_structure": "a calculated one from the Alexandria database"}, "ground_state": {"method": "r²SCAN+U+rVV10", "program": "dft", "energy_above_hull_meV_per_atom": 65, "band_gap_eV": 2.06, "band_gap_with_spin_orbit_eV": 2.03, "magnetic_order": "ferromagnetic", "kind_of_order_is_decided_in_this_method": false}, "notes_on_the_results": {"notes": ["Both edges belong to the majority spin.", "The gap with spin–orbit coupling is HSE06's, less the 0.03 eV that the coupling takes from the gap in r²SCAN+U+rVV10 on this structure.", "The remaining notes are on the crystal's structure and ground state.", "The magnetic order is undecided, since the lowest states are too close to rank with confidence. The spins lie 7.3 Å or more apart and hardly couple, so they would be paramagnetic at all but the lowest temperatures."]}, "run_times": {"this_property": ["HSE06 single point with band energies (9 atoms, 3×3×3 k-mesh, bands at 5 k-points, spin-polarised): 1.8 min on 16 vCPUs (Intel Xeon)."]}}